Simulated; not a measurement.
{"formula": "TiVGeN", "space_group": "P-3m1", "property": "plasma frequency and Fermi velocity", "method": {"name": "r²SCAN", "program": "The DFT code and BoltzTraP2 26.3.1", "known_error": "In our tests on 28 metals, its plasma frequencies missed the measured ones by 13% in the median and were mostly too high, most of all in the magnets Fe and FeSn, at 1.7 and 2.6 times the measured."}, "notes": ["BoltzTraP2 interpolated the bands from 231 irreducible k-points. The sums over the Fermi surface are at 300 K, without spin–orbit coupling. The plasma frequency is Drude's, unscreened. All electrons are taken to have one mean free path λ, which isn't calculated. Correlations that make electrons heavier are left out.", "These are the figures of the magnetic order that is given, and can change much with that order."], "caution": "The crystal's structure or ground state is in some doubt; see the notes after the results.", "values": {"plasma_frequency_eV": 4.03, "rms_fermi_velocity_1e5_m_per_s": 3.63, "resistivity_times_mean_free_path_1e-16_ohm_m2": 12.6, "lowest_plasma_frequency_eV": 2.98, "highest_plasma_frequency_eV": 4.46, "resistivity_times_mean_free_path_along_best_axis_1e-16_ohm_m2": 10.3, "resistivity_times_mean_free_path_along_worst_axis_1e-16_ohm_m2": 22.7}, "structure": {"cell": {"a": 3.025, "c": 12.403}, "sites": [["Ti", "2d", "1/3", "2/3", 0.0922], ["V", "2d", "1/3", "2/3", 0.4177], ["Ge", "2d", "1/3", "2/3", 0.7414], ["N", "1a", 0, 0, 0], ["N", "1b", 0, 0, 0.5]], "relaxed_in": "r²SCAN", "starting_structure": "a calculated one from the Open Quantum Materials Database"}, "ground_state": {"method": "r²SCAN", "program": "dft", "energy_above_hull_meV_per_atom": 95, "magnetic_order": "antiferromagnetic"}, "notes_on_the_results": {"notes": ["The plasma frequency is 4.46 eV in the ab plane and 2.98 along c, with a root mean square of 4.03. On their own k-mesh, these sums have 0.58 states per eV and atom at the Fermi level.", "The resistivity times λ is 10.3 × 10⁻¹⁶ Ω m² in the ab plane and 22.7 along c, with a harmonic mean of 12.6.", "The remaining notes are on the crystal's structure and ground state.", "DFT often gives a metal weak moments that the real one lacks, so this one's may not be real."]}, "run_times": {"this_property": ["r²SCAN single point with band energies, 3 runs (8 atoms, 972 k-points, spin-polarised): from 20 s (bands at 320 k-points) to 31 s (bands at 231 k-points) on 16 vCPUs (AMD EPYC), summing to 72 s.", "BoltzTraP2, band interpolation and Boltzmann transport, 2 runs (8 atoms, 14 bands): 9 s (100 irreducible k-points) and 9 s (231 irreducible k-points) on 4 vCPUs (AMD EPYC).", "Together these used 20 vCPU-minutes."]}}